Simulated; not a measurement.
{"formula": "Y3RuGa3Ge2", "space_group": "P-62m", "property": "relaxed structure and formation energy", "method": {"name": "r²SCAN", "program": "dft", "known_error": "On alloys and other crystals with few anions or none in our tests, it missed measured formation enthalpies by 0.05 eV per atom and volumes by 1.5% on average. Its competing phases and elements may have used any of our builds. Put on one zero, their energies agreed within 0.13 meV per atom in nine of ten, but about one magnetic run in fifty ended in another state."}, "notes": ["A learned potential took the relaxation's first steps, and DFT finished it. No distortion of lower symmetry was looked for, except any that an order of spins or orbitals brings, so the crystal may be unstable against one.", "The hull is built from a list of measured and predicted phases of these elements, in the same method. Most of those were relaxed by a learned potential and then loosely by DFT, which in a few left the potential's cell as it was.", "In our tests the cohesive energies of 22 transition metals missed by 0.4 eV per atom on average, and a compound carries its elements' errors in proportion.", "The states at the Fermi level are averaged over about 0.1 eV.", "Our list of phases has no other structure of this formula, so none was compared."], "structure": {"cell": {"a": 6.971, "c": 4.215}, "sites": [["Y", "3f", 0.4128, 0, 0], ["Ru", "1a", 0, 0, 0], ["Ga", "3g", 0.7727, 0, 0.5], ["Ge", "2d", "1/3", "2/3", 0.5]], "relaxed_in": "r²SCAN", "before_relaxation": {"source": "a calculated one from the Alexandria database", "space_group": "P-62m", "cell": {"a": 6.999, "c": 4.239}, "sites": [["Y", "3f", 0.4141, 0, 0], ["Ru", "1a", 0, 0, 0], ["Ga", "3g", 0.7704, 0, 0.5], ["Ge", "2d", "1/3", "2/3", 0.5]]}}, "values": {"formation_energy_eV_per_atom": -0.814, "energy_above_hull_meV_per_atom": 0, "cohesive_energy_eV_per_atom": 4.7, "band_gap_eV": 0.0, "states_at_fermi_level_per_eV_per_atom": 0.3, "unenhanced_sommerfeld_coefficient_mJ_per_K2_per_mol_of_atoms": 0.71, "density_g_per_cm3": 6.76, "volume_Å3_per_atom": 19.71, "magnetic_order": "none", "dimensions_of_bonding": 3, "is_polar": false, "nearest_neighbours_Å": {"Ru–Ga": 2.64, "Ga–Ge": 2.77, "Y–Ru": 2.88}, "neighbours": {"Y": "1 Ru at 2.88 Å, 4 Ge at 2.98 Å, 6 Ga (4 at 3.27 and 2 at 3.28 Å) and 4 Y at 3.64 Å", "Ru": "6 Ga at 2.64 Å and 3 Y at 2.88 Å", "Ga": "2 Ru at 2.64 Å, 2 Ga at 2.74 Å, 2 Ge at 2.77 Å and 6 Y (4 at 3.27 and 2 at 3.28 Å)", "Ge": "3 Ga at 2.77 Å and 6 Y at 2.98 Å"}, "lowest_mixture_of_other_formulas": [{"formula": "YGa2", "space_group": "P6/mmm", "share_of_atoms": 0.5, "formation_energy_eV_per_atom": -0.773, "structure_is_from": "the Materials Project"}, {"formula": "YRu2Ge2", "space_group": "I4/mmm", "share_of_atoms": 0.278, "formation_energy_eV_per_atom": -0.705, "structure_is_from": "the Materials Project"}, {"formula": "YGe", "space_group": "Cmcm", "share_of_atoms": 0.222, "formation_energy_eV_per_atom": -0.977, "structure_is_from": "the Materials Project"}], "energy_above_that_mixture_meV_per_atom": -14}, "notes_on_the_results": {"notes": ["The formation energy is relative to hcp Y (ferromagnetic in r²SCAN, unlike the real metal; the moments lower that metal by about 40 meV per Y atom), hcp Ru, α-Ga and diamond Ge.", "The relaxed crystal is itself among the listed phases, one from Alexandria.", "No lower state came from starting with parallel spins."]}, "run_times": {"relaxation_and_ground_state": ["The learned potential PET-MAD, first guess at the structure, which DFT may not use (9 atoms): 17 s on 4 vCPUs (AMD EPYC).", "r²SCAN single point, 5 runs (9 atoms): from 9 s (225 k-points, light settings) to 18 s (588 k-points) on 4 vCPUs (AMD EPYC), summing to 73 s.", "r²SCAN relaxation (9 atoms, 324 k-points, 5 steps): 23 s on 4 vCPUs (AMD EPYC).", "r²SCAN single point with band energies, 2 runs (9 atoms, 360 k-points): 13 s (bands at 134 k-points) and 20 s (bands at 364 k-points) on 16 vCPUs (AMD EPYC).", "r²SCAN single point with band energies (9 atoms, 360 k-points, bands at 21 k-points): 18 s on 4 vCPUs (AMD EPYC).", "Together these used 18 vCPU-minutes."]}}